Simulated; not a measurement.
{"formula": "RbAuSe", "space_group": "Cmcm", "property": "refractive index and optical absorption", "method": {"name": "r²SCAN+rVV10 by independent particles, moved to HSE06's gap, without excitons, local fields, phonons or spin–orbit coupling", "program": "dft", "known_error": "In our tests on 54 crystals with direct gaps over 1.2 eV, it missed the refractive index measured below the gap by 3% on average, while Abbe numbers were about a quarter too high, and absorption near the edge was often only half the measured."}, "notes": ["If p, d or f levels of Au form a band edge, spin–orbit coupling mixes them, which can brighten a weak or forbidden transition, though not one that parity forbids, and can shrink the spread between polarisations.", "The onsets share the error of HSE06's gap. In our tests on 150 semiconductors to which it gave 1 to 4 eV, HSE06 missed the measured gap by 0.3 eV on average, and was up to about 1 eV too narrow in ionic ones.", "Coordinates of k are in the reciprocal axes of the conventional cell.", "The remaining notes are on the crystal's structure and ground state.", "The gap in r²SCAN+rVV10 is typically 20 to 30% too narrow, by our tests.", "With spin–orbit coupling a gap in r²SCAN+rVV10 is usually too narrow, so it needn't be nearer the real one than the gap without."], "caution": "Some of these results are doubtful; see the notes after them.", "values": {"refractive_index_at_long_wavelengths": 2.22, "electronic_permittivity": 4.94, "refractive_index_at_589_nm": 2.35, "refractive_index_at_589_nm_by_polarisation": {"along a": 2.07, "along b": 2.43, "along c": 2.54}, "birefringence_at_long_wavelengths": 0.392, "birefringence_at_589_nm": 0.471, "abbe_number": 12, "onset_of_direct_absorption_at_1_per_μm_eV": 3.29, "onset_above_band_gap_eV": 0.63, "onset_of_direct_absorption_at_10_per_μm_eV": 3.62, "direct_absorption_at_589_nm_per_μm": 0, "efficiency_of_an_ideal_solar_cell_0.5_μm_thick_by_direct_absorption_percent": 2.4}, "structure": {"cell": {"a": 6.719, "b": 8.348, "c": 6.688}, "sites": [["Rb", "4c", 0, 0.3686, 0.25], ["Au", "4a", 0, 0, 0], ["Se", "4c", 0, 0.788, 0.25]], "relaxed_in": "r²SCAN+rVV10", "starting_structure": "a measured one from the Crystallography Open Database"}, "ground_state": {"method": "r²SCAN+rVV10", "program": "dft", "energy_above_hull_meV_per_atom": 0, "magnetic_order": "none"}, "notes_on_the_results": {"notes": ["Every transition is moved up by 0.58 eV, which makes the least direct gap 2.99 eV, as in HSE06. The band gap in HSE06 is 2.66 eV, and without phonons nothing is absorbed between the two.", "The transition across r²SCAN+rVV10's least direct gap, at a point near k = (0, 0.15, 0), is weak: its Kane energy 2|p|²/m is 0.18 eV, as a mean over polarisations (0.54 along a, 0.00 along b and 0.00 along c). The first transition at that point whose mean Kane energy is 1 eV or more lies 0.55 eV higher.", "Direct absorption that is under 1 per μm, but can still matter in a thick piece, begins at the least direct gap of 2.99 eV.", "Some polarisation reaches 1 per μm at 3.18 eV, and at 3.35 eV all of them do, a spread of 0.17 eV. By axis, it is first reached at 3.26 eV along a, 3.18 eV along b and 3.35 eV along c.", "Up to 10 eV, the mean ε₂, smoothed, has peaks of 10 at 5.0 eV and 6.6 at 6.3 eV.", "Sunlight (AM1.5G) offers 4.4 mA/cm² above the band gap of 2.66 eV, of which a film 500 nm thick on a mirror, with no reflection at its front, absorbs 1.1 by direct transitions. With only the radiative loss of a perfect absorber with that gap, a film's efficiency would be 2.4%. With so indirect a gap a real film also absorbs with a phonon's help, as silicon does, and could be far more efficient.", "Spin–orbit coupling, which is left out, narrows the least direct gap by 0.11 eV, and may move the onsets by as much."]}, "run_times": {"this_property": ["HSE06 single point with band energies (6 atoms, 64 k-points, bands at 3 k-points): 19 s on 16 vCPUs (AMD EPYC).", "r²SCAN+rVV10 single point with independent-particle optics, 2 runs (6 atoms, 108 k-points): 9 s (1 k-point for the optics, 13 empty bands) and 54 s (34 empty bands) on 4 vCPUs (AMD EPYC).", "Together these used 9.3 vCPU-minutes."]}}